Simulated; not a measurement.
{"series": "Bi on Ge's site in different crystals, at a charge of +1, as a scatterer of heat", "what_changes": "the host, in order of its own conductivity", "about": "These values are gathered from the members' own records, and the series may have further members that aren't given here. A pair of members is compared in the methods that have both. The methods disagree on it if two put it in opposite orders, each by more than any stated margin, and it's otherwise too close to tell if one is within that margin. Signs are counted likewise. A percentage is null where the mean size is within the margin. Agreement between methods doesn't show that they're right.", "quantities": [{"quantity": "the thermal resistivity that 1e20 defects per cm³ add at 300 K, in m K/kW", "methods_and_checks": ["Each value is from VASP's force constants in that method, our T-matrix for one defect, and phono3py's Boltzmann equation, with our own sum over the three lowest branches. HSE06 and PBEsol take part of their force constants from r²SCAN, so the three aren't independent. Scattering by free carriers is left out, and for dopants that give them the measured added resistivity is typically four times r²SCAN's. For other impurities r²SCAN's is typically off by a factor of 1.6, either way. Both missed our pass mark of 1.5. Defects nearly always lower the conductivity, so the tally of signs says little here."], "members": [{"member": "Ge", "r²SCAN": 12.0, "HSE06": 11.3, "PBEsol": 13.1}, {"member": "ordered SiGe", "r²SCAN": 14.7, "HSE06": 13.7, "PBEsol": 14.8}], "agreement": {"all methods": {"on_each_member's_sign": {"agree": 2, "disagree": 0}, "on_each_pair's_order": {"agree": 1, "disagree": 0}}, "HSE06 against r²SCAN": {"on_each_member's_sign": {"agree": 2, "disagree": 0}, "on_each_pair's_order": {"agree": 1, "disagree": 0}, "mean_difference": -0.85, "mean_absolute_difference_as_percent_of_the_mean_size": 6.4, "mean_absolute_difference_in_changes_between_members_as_percent_of_their_mean_size": 11.1}, "PBEsol against r²SCAN": {"on_each_member's_sign": {"agree": 2, "disagree": 0}, "on_each_pair's_order": {"agree": 1, "disagree": 0}, "mean_difference": 0.6, "mean_absolute_difference_as_percent_of_the_mean_size": 4.5, "mean_absolute_difference_in_changes_between_members_as_percent_of_their_mean_size": 37.0}}}, {"quantity": "the fall in the conductivity, as a mean over directions, at 300 K with 1e20 defects per cm³, in per cent", "methods_and_checks": ["Each value is from VASP's force constants in that method, our T-matrix for one defect, and phono3py's Boltzmann equation, with our own sum over the three lowest branches. HSE06 and PBEsol take part of their force constants from r²SCAN, so the three aren't independent. Scattering by free carriers is left out, and for dopants that give them the measured added resistivity is typically four times r²SCAN's. For other impurities r²SCAN's is typically off by a factor of 1.6, either way. Both missed our pass mark of 1.5. Defects nearly always lower the conductivity, so the tally of signs says little here."], "members": [{"member": "Ge", "r²SCAN": 41.1, "HSE06": 41.8, "PBEsol": 38.8}, {"member": "ordered SiGe", "r²SCAN": 65.3, "HSE06": 64.6, "PBEsol": 61.4}], "agreement": {"margin": 1.0, "all methods": {"on_each_member's_sign": {"agree": 2, "disagree": 0}, "on_each_pair's_order": {"agree": 1, "disagree": 0}}, "HSE06 against r²SCAN": {"on_each_member's_sign": {"agree": 2, "disagree": 0}, "on_each_pair's_order": {"agree": 1, "disagree": 0}, "mean_difference": 0.0, "mean_absolute_difference_as_percent_of_the_mean_size": 1.3, "mean_absolute_difference_in_changes_between_members_as_percent_of_their_mean_size": 5.8}, "PBEsol against r²SCAN": {"on_each_member's_sign": {"agree": 2, "disagree": 0}, "on_each_pair's_order": {"agree": 1, "disagree": 0}, "mean_difference": -3.1, "mean_absolute_difference_as_percent_of_the_mean_size": 5.8, "mean_absolute_difference_in_changes_between_members_as_percent_of_their_mean_size": 6.6}}}, {"quantity": "the guest's mean stiffness against being moved alone, as a change in per cent from that of the atom that it replaces", "methods_and_checks": ["Each value is from VASP's force constants in that method, our T-matrix for one defect, and phono3py's Boltzmann equation, with our own sum over the three lowest branches. HSE06 and PBEsol take part of their force constants from r²SCAN, so the three aren't independent. Scattering by free carriers is left out, and for dopants that give them the measured added resistivity is typically four times r²SCAN's. For other impurities r²SCAN's is typically off by a factor of 1.6, either way. Both missed our pass mark of 1.5."], "members": [{"member": "Ge", "r²SCAN": -7.0, "HSE06": -7.0, "PBEsol": -8.0}, {"member": "ordered SiGe", "r²SCAN": -7.0, "HSE06": -7.0, "PBEsol": -8.0}], "agreement": {"margin": 2.0, "all methods": {"on_each_member's_sign": {"agree": 2, "disagree": 0}, "on_each_pair's_order": {"agree": 0, "disagree": 0, "too_close_to_tell": 1}}, "HSE06 against r²SCAN": {"on_each_member's_sign": {"agree": 2, "disagree": 0}, "on_each_pair's_order": {"agree": 0, "disagree": 0, "too_close_to_tell": 1}, "mean_difference": 0.0, "mean_absolute_difference_as_percent_of_the_mean_size": 0.0, "mean_absolute_difference_in_changes_between_members_as_percent_of_their_mean_size": null}, "PBEsol against r²SCAN": {"on_each_member's_sign": {"agree": 2, "disagree": 0}, "on_each_pair's_order": {"agree": 0, "disagree": 0, "too_close_to_tell": 1}, "mean_difference": -1.0, "mean_absolute_difference_as_percent_of_the_mean_size": 14.3, "mean_absolute_difference_in_changes_between_members_as_percent_of_their_mean_size": null}}}]}